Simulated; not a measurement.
{"step": "Ge–H + H on an anion → bare Ge + H₂, in a cell of charge +1", "site": "a dangling bond on Ge, backed by two Si and one Ge", "place": "0.5 Å into the Si₀.₅Ge₀.₅ from interface 2, relaxed Si₀.₅Ge₀.₅(001) under SiO₂", "stack": "SiO₂ on relaxed Si₀.₅Ge₀.₅(001)", "series": ["H that takes the H off one passivated site (at H109, a dangling bond on Ge, backed by two Si and one Ge) in a stack of SiO₂ on relaxed Si₀.₅Ge₀.₅(001), by that H", "the step X–H + H on an anion → bare X + H₂, in a cell of charge +1 (X is the site's own atom), at the dangling bonds in a stack of SiO₂ on relaxed Si₀.₅Ge₀.₅(001)", "X–H + H on an anion → bare X + H₂, in a cell of charge +1 (X is the site's own atom), at the dangling bond that H109 leaves in a stack of SiO₂ on relaxed Si₀.₇₅Ge₀.₂₅(001), and in stacks of the same bonding, by the channel's share of Ge"], "model": "The clean cell has 212 atoms and is 11.1 × 11.1 Å in the plane. It repeats 18 Å of Si₀.₅Ge₀.₅ and 12 Å of amorphous SiO₂, with no vacuum. In the plane the Si₀.₅Ge₀.₅ has r²SCAN's lattice constant (a = 5.550 Å). The alloy is ordered, but its atoms that bond to the film's anions are all Si, and those that bear H are Ge. Its band edges are those of a 16-atom cell, which in r²SCAN lay within 0.06 eV (about 10% of the gap) of the mean of six random 64-atom ones. The film is one small, fully bonded network of about 2.2 g/cm³, which stands in for the glass. The channel's atoms with one, two and three bonds to O number 5, 2 and 1 at interface 1, and 4, 3 and 2 at interface 2. The cell is one of 48 networks that were annealed by switching bonds under a model of springs, with four H atoms on chosen sorts of site. The learned potential PET-MAD relaxed the lowest, and r²SCAN chose among eight for a low energy, a clean gap, a small field in the channel and a usual density. The cell was aged until 47 anneals and pushes with PET-MAD proposed nothing that r²SCAN put 0.01 eV lower. r²SCAN then relaxed its atoms and its period. A real interface has many local structures, and this is only one.", "method": "Plane-wave PAW DFT in our DFT code, with waves that fade out about a cutoff of 510 eV and end at 561, the one k-point (¼, ¼, ¼) and 0.01 eV of Gaussian smearing. A model of springs sketched routes for this step, with its possible partners and the sides from which they meet. A learned potential followed those, and proposed 4 routes. The meta-GGA r²SCAN took a single point at each one's top, and relaxed the ends of each, with all atoms free in a fixed lattice. It ran a climbing-image nudged elastic band of five inner images on 3 of them, and the one with about the lowest top is given, with a preference for the named bonds and for low ends. The screened hybrid HSE06 then relaxed that route's ends and band again. The values in the double range-separated hybrid HISS are single points on HSE06's structures. A charge's periodic images are removed by this study's own solution of Komsa and Pasquarello's model for layered dielectrics. A band edge is the bulk's in the same functional, lined up by the potential in its layer. Every functional's start, top and end were solved with a search for lower electronic states. This is one step at one site of one model, and another mechanism can be lower. The energies have no vibrations, tunnelling or temperature.", "known_errors": "Against 10 measured activation energies of H₂'s reaction with dangling bonds and of the H's loss, with zero-point terms, HSE06 was 0.35 eV off on average (16% of their size). That missed our marks, but beat predicting no change between like cases. The others' mean misses were: HISS 0.36 eV (17%), r²SCAN 0.39 eV (18%). At the Si and Ge of a channel, its barriers counted from H₂ in the gas were on average 0.33 eV too low (21%), and its energies to free an H atom 0.48 eV too high (18%). Some of the measured barriers count from H₂ dissolved in the oxide, which could move that first error by 0.1 eV (6%) either way. Those are all in Si, SiGe, SiC or SiO₂, and no other material's, passivant's or step's energy was checked. This stack's HSE06 barrier for electrons from Si₀.₅Ge₀.₅ into amorphous SiO₂, as a mean over its interfaces, is 0.82 eV (27%) under one laboratory's measurement. In 162 cases drawn at random, a wider search from another seed found a top over 0.1 eV lower in r²SCAN for 11, by up to 1.05 eV (65% of its barrier). In 124 cases, VASP's r²SCAN barrier on the same structures differed by 0.01 eV on average (0.9%). A site alone was relaxed once from the clean stack's structure, with no search for lower forms. ", "conventions": "The reaction energy is the end's less the start's. Each is this route's own local minimum, with the reactants or the products side by side, and their lowest form can lie well under it. Atoms keep their numbers in the clean stack, but for added ones and the site's own H, which follow those, and z runs across the layers. Each near atom is given in one periodic image, so a bond may cross the cell's edge. An IAO charge is an atom's charge in our DFT code's intrinsic atomic orbitals. This thin cell's gap is wider than the bulk's, so it can hold a carrier on atoms that it would leave in a thick layer.", "bonds_in_HSE06": {"broken": ["Ge3–H213", "O110–H214"], "formed": ["H213–H214"]}, "barrier_eV": {"HSE06": 0.64, "HISS": 0.76, "r²SCAN": 0.51}, "reverse_barrier_eV": {"HSE06": 0.32, "HISS": 0.41, "r²SCAN": 0.27}, "reaction_energy_eV": {"HSE06": 0.33, "HISS": 0.36, "r²SCAN": 0.24}, "eV over the neutral dangling bond alone, H₂ in the gas and a hole at the valence edge of Si₀.₅Ge₀.₅": {"start": {"HSE06": 0.11, "HISS": -0.08, "r²SCAN": 0.43}, "top": {"HSE06": 0.75, "HISS": 0.68, "r²SCAN": 0.94}, "end": {"HSE06": 0.43, "HISS": 0.28, "r²SCAN": 0.67}}, "agreement_of_the_functionals": {"spread_of_the_barrier": "0.25 eV, or 39% of HSE06's barrier", "all_give_the_reaction_energy_one_sign": true}, "paths": {"HSE06": {"distance_along_it_angstrom": [0.0, 0.53, 0.98, 1.45, 1.96, 2.45, 2.86], "uncorrected_energy_eV": [0.0, 0.09, 0.64, 0.45, 0.34, 0.33, 0.32], "lengths_angstrom": {"Ge3–H213": [1.55, 1.56, 1.76, 1.97, 2.08, 2.08, 2.09], "O110–H214": [0.98, 1.0, 1.44, 1.95, 2.35, 2.54, 2.77], "H213–H214": [1.67, 1.39, 0.89, 0.78, 0.77, 0.77, 0.77]}}, "r²SCAN": {"distance_along_it_angstrom": [0.0, 0.52, 0.97, 1.52, 1.95, 2.35, 2.86], "uncorrected_energy_eV": [0.0, 0.06, 0.51, 0.32, 0.25, 0.25, 0.24], "lengths_angstrom": {"Ge3–H213": [1.55, 1.56, 1.76, 1.99, 2.08, 2.1, 2.13], "O110–H214": [0.99, 1.01, 1.45, 2.02, 2.35, 2.48, 2.76], "H213–H214": [1.67, 1.39, 0.89, 0.77, 0.77, 0.77, 0.77]}}}, "hydrogen's_vibrations_in_r²SCAN": {"moving_atoms_with_all_others_held": ["H213", "H214"], "harmonic_modes_per_cm": {"start": [477, 596, 616, 1166, 1977, 3219], "top": ["361i", 421, 911, 957, 1302, 2214], "end": [198, 238, 326, 517, 687, 4030]}, "zero_point_energy_to_add_eV": {"barrier": {"H": -0.139, "D": -0.098}, "reverse_barrier": {"H": -0.012, "D": -0.008}, "reaction_energy": {"H": -0.127, "D": -0.09}}}, "rates": {"about": "Estimates as (kT/h) exp(−barrier/kT), with any zero-point term above, and with no entropy or tunnelling. They are for atoms that already lie as at that end, so the supply of a reactant isn't in them. A barrier under 0.15 eV has none, nor has a path with no top between its ends, or an end that is held or that lies over a dip. The isotope ratio is from the harmonic partition functions of the modes above. An error of 0.1 eV is a factor of 18 at 125 °C, and of 6 at 400 °C.", "forward at 125 °C": {"log10_per_second": {"HSE06": 6.6, "HISS": 5.1, "r²SCAN": 8.2}, "spread_in_decades": 3.1, "rate_over_that_with_D_for_every_moving_H": 3.7}, "forward at 400 °C": {"log10_per_second": {"HSE06": 9.4, "HISS": 8.5, "r²SCAN": 10.4}, "spread_in_decades": 1.9, "rate_over_that_with_D_for_every_moving_H": 2.3}, "reverse at 125 °C": {"log10_per_second": {"HSE06": 9.0, "HISS": 7.9, "r²SCAN": 9.7}, "spread_in_decades": 1.8, "rate_over_that_with_D_for_every_moving_H": 2.0}, "reverse at 400 °C": {"log10_per_second": {"HSE06": 10.8, "HISS": 10.2, "r²SCAN": 11.2}, "spread_in_decades": 1.0, "rate_over_that_with_D_for_every_moving_H": 1.9}}, "electrons_in_HSE06": {"gap of Si₀.₅Ge₀.₅, eV": 0.93, "start": {"iao_charges": {"H213": -0.11, "H214": 0.4, "Ge3": -0.01, "O110": -0.72}}, "top": {"iao_charges": {"H213": -0.09, "H214": 0.23, "Ge3": 0.13, "O110": -0.81}, "localised orbitals over the valence edge of Si₀.₅Ge₀.₅": [{"eV": 0.91, "spin": "both", "filling": 0.0, "largest_shares": {"Ge3": 0.1, "Si12": 0.07, "H214": 0.05, "H213": 0.04}}]}, "end": {"iao_charges": {"H213": 0.09, "H214": 0.07, "Ge3": 0.17, "O110": -0.9}, "localised orbitals over the valence edge of Si₀.₅Ge₀.₅": [{"eV": 0.84, "spin": "both", "filling": 0.0, "largest_shares": {"Ge3": 0.21, "H214": 0.06, "Si12": 0.06, "H213": 0.05}}]}}, "ends_in_HSE06": {"start": [{"atom": "H213", "bonds_angstrom": {"Ge3": 1.55}}, {"atom": "H214", "bonds_angstrom": {"O110": 0.983}}, {"atom": "Ge3", "bonds_angstrom": {"H213": 1.55, "Si108": 2.344, "Si12": 2.411, "Ge11": 2.472}, "bond_angles_degrees": [98.6, 106.3, 108.1, 108.3, 117.1, 117.5]}, {"atom": "O110", "bonds_angstrom": {"H214": 0.983, "Si4": 1.795, "Si10": 1.876}, "bond_angles_degrees": [106.6, 107.6, 138.0]}], "end": [{"atom": "H213", "bonds_angstrom": {"H214": 0.77}}, {"atom": "H214", "bonds_angstrom": {"H213": 0.77}}, {"atom": "Ge3", "bonds_angstrom": {"Si108": 2.342, "Si12": 2.417, "Ge11": 2.459}, "bond_angles_degrees": [105.5, 114.5, 126.5]}, {"atom": "O110", "bonds_angstrom": {"Si4": 1.638, "Si10": 1.668}, "bond_angles_degrees": [145.4]}]}, "near_atoms_in_HSE06_angstrom": {"start": {"H214": [0.09, 0.66, -0.06], "H213": [-0.2, -0.97, -0.31], "O110": [0.57, 1.49, 0.17], "Ge3": [-1.24, -1.96, 0.25], "Si4": [2.22, 1.35, -0.51], "O111": [2.51, -0.09, 0.16], "Si10": [-0.26, 2.19, 1.71], "O200": [-2.32, 0.27, -2.06], "O191": [2.09, 1.23, -2.12], "O177": [-0.03, 0.4, -3.31], "Ge11": [-2.81, -0.7, 1.69], "Si19": [-1.4, 0.6, 3.1], "Si15": [2.99, -0.98, 1.47], "O144": [-3.01, 2.18, 0.09], "Si122": [-1.51, 1.01, -3.25], "Si1": [-1.93, 3.32, 0.53], "Si12": [-0.03, -3.52, 1.64], "Si108": [-2.8, -2.85, -1.26], "O208": [-1.32, 4.0, -0.82], "O172": [-3.84, -1.79, -1.91], "Ge18": [1.28, 3.42, 3.06], "Ge5": [3.76, 3.04, 0.29], "O163": [-3.56, -3.71, -0.13], "O211": [-2.38, -3.85, -2.46]}, "top, those over 0.1 Å from the start": {"H214": [0.0, 0.0, 0.0], "H213": [-0.22, -0.82, -0.27], "O110": [0.56, 1.3, 0.25], "Ge3": [-1.36, -2.0, 0.37], "Si4": [2.11, 1.29, -0.46], "O111": [2.61, -0.14, 0.11], "Si10": [-0.21, 2.08, 1.61], "Ge11": [-2.87, -0.66, 1.76]}, "end, those over 0.1 Å from the start": {"H214": [0.14, -1.0, -0.27], "H213": [-0.41, -0.84, -0.78], "O110": [0.65, 1.68, 0.19], "Ge3": [-1.47, -2.19, 0.42], "Si4": [2.11, 1.36, -0.47], "Si10": [-0.17, 2.17, 1.56], "Si12": [0.04, -3.58, 1.7]}}, "other_routes_in_r²SCAN": ["Its top lies 0.05 eV over the given one's.", "Its top lies 0.14 eV over the given one's."], "run_times": ["r²SCAN relaxation in our DFT code (212 atoms): 49 s on 16 vCPUs (AMD EPYC).", "r²SCAN single point with a search for lower states in our DFT code, 5 runs (211 to 213 atoms): 133 to 415 s each on 16 vCPUs (AMD EPYC, Intel Xeon).", "sketches of the reaction's routes from a model of springs: 4 s on 2 vCPUs (AMD EPYC).", "searches for saddles and their ends with a learned potential, and not DFT (213 atoms): 10 s on one shared H100.", "r²SCAN single point in our DFT code, 4 runs (213 atoms): 50 to 87 s each on 16 vCPUs (AMD EPYC, Intel Xeon).", "r²SCAN relaxation of a reaction's end in our DFT code, 9 runs (211 to 213 atoms): 82 to 280 s each on 16 vCPUs (AMD EPYC, AMD EPYC 9755, Intel Xeon).", "r²SCAN elastic band in our DFT code, 3 runs (213 atoms): 553 to 999 s each on 16 vCPUs (AMD EPYC, Intel Xeon 6975P-C).", "HSE06 relaxation in our DFT code (212 atoms): 384 s on 16 vCPUs (AMD EPYC).", "HSE06 single point with a search for lower states in our DFT code (212 atoms): 36 s on one H100.", "HSE06 relaxation of a reaction's end in our DFT code, 2 runs (213 atoms): 491 to 639 s each on 16 vCPUs (AMD EPYC 9755, Intel Xeon).", "HSE06 elastic band in our DFT code (213 atoms): 1,972 s on 32 vCPUs (AMD EPYC).", "HSE06 single point with a search for lower states in our DFT code, 3 runs (213 atoms): 591 to 978 s each on 32 vCPUs (AMD EPYC, Intel Xeon).", "HSE06 relaxation of a reaction's end in our DFT code (211 atoms): 24 s on one H200.", "HSE06 single point with a search for lower states in our DFT code (211 atoms): 31 s on one H200.", "HISS single point with a search for lower states in our DFT code, 3 runs (213 atoms): 526 to 1,050 s each on 32 vCPUs (AMD EPYC, Intel Xeon).", "HISS single point with a search for lower states in our DFT code, 2 runs (211 to 212 atoms): 46 to 56 s each on one H200.", "r²SCAN displacements of hydrogen in our DFT code, 3 runs (213 atoms): 238 to 1,026 s each on 16 vCPUs (AMD EPYC, Intel Xeon, Intel Xeon Platinum 8259CL)."]}